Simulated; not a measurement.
{"step": "NH3* + Br* → NH2* + HBr*", "face": "HfN(100)", "about": "Part of a network of reactions for the thermal atomic layer deposition of HfN on itself. The slab was cut from the crystal at rev-vdW-DF2's lattice (a = 4.529 Å), and is 6.9 Å thick, with its lowest 50% of atoms held and Hf and N outermost. In rev-vdW-DF2 it had the lowest surface energy of 6 endings with the film's own formula, of 6 low-index faces that aren't polar, each in its smallest cell. In rev-vdW-DF2's tests of this slab with Cl, CO and an adatom, a finer k-mesh than the energies' moved an energy of adsorption by up to 0.02 eV (1.1%), a wider cell (where the site was the same) by 0.01 eV (0.6%), and more held layers by 0.07 eV (3.0%), where the percentages are of those energies' mean size. Its low work function can bring the program's warning of density in the vacuum, but 7.5 Å more vacuum moved the energies of NH₃, NH₂ and Br by at most 0.001 eV (0.1% of their binding). Vibrations are taken on a rigid slab, so by the reduced mass the stretch of a bond to one of its N, other than H's, can be a quarter or more too low.", "method": "Plane-wave PAW DFT in our DFT code. rev-vdW-DF2 made the structures and vibrations, from starts that learned potentials proposed, and r²SCAN+rVV10, optB88-vdW and RPBE are single points on those structures. optB88-vdW is close kin to rev-vdW-DF2, so their agreement shows little, and RPBE has no dispersion, so it binds large fragments too weakly. A star marks what is adsorbed. Each fragment is alone in its cell on a clean face, where a film that grows is crowded and rough. Energies are electronic, with no zero-point energy unless they say so. The slab is Hf40N40, with its lowest 40 atoms held, in a cell of 1.03 nm² by 25 Å, with a dipole correction. Its k-mesh is 2×2 shifted for structures and 3×3 for energies, which are extrapolated from a Gaussian smearing of 0.2 eV. Each energy had a search for lower electronic states. rev-vdW-DF2's also tested for a magnet, and the other methods have spin only where it found one. Wavenumbers are with the slab held still, so by the reduced mass the stretch of a bond to one of its atoms is too low, by up to about half where that atom is much the lighter. Reactants and products are each at their lowest found, and apart, from runs that aren't among those timed here. Atoms count as bonded within 1.22 times the sum of their covalent radii plus 0.1 Å, and hollows of different stacking aren't told apart.", "search": "The learned potential PET-MAD began 18 scans and 40 guesses with the bonds half made, and refined the lowest, which it also tried at 24 other places. Another learned potential climbed from 32 copies of the lowest tops. DFT tried 3 of the lowest paths, and a lower one may exist. Moves between sites and conformers are taken to be faster than the step. One calculator jumped between all these structures, which is the likely cause of any warning on its trajectory's energy.", "known_errors": ["Against 15 barriers of small molecules on Ru, Rh, Ir and NiAl, derived from measurements (three are those of functionals that match molecular beams, one of them RPBE), the mean absolute error was 0.41 eV (46% of the mean size) in rev-vdW-DF2, 0.50 (55%) in r²SCAN+rVV10, 0.35 (39%) in optB88-vdW and 0.16 (18%) in RPBE. On average rev-vdW-DF2 put the 7 from the gas 0.56 eV (77%) too low, the 5 splittings on the surface 0.29 eV (31%) too low and the 3 recombinations 0.28 eV (22%) too high. In rev-vdW-DF2, 29 differences between them of over 0.2 eV (0.87 on average) were 58% off, and 86% had the right sign. So rev-vdW-DF2 missed our pass mark (0.2 eV and 25%, with differences under 50% off and 85% right in sign). RPBE met it. Trends between faces are barely tested. No measured case had a halogen, a precursor or a large ligand, or was on Mo or a silicide.", "A random 162 steps were searched again on PET-MAD alone, about three times as hard and from another seed. In rev-vdW-DF2 its top was over 0.1 eV lower (about 14% of a typical barrier) in 24, and that much higher in 11. Only 10 of the lower ones were converged saddles that lead to the products, and those were at most 0.5 eV lower.", "As a test of the program alone, VASP made r²SCAN+rVV10 single points on the same structures for 1099 steps of smaller fragments without spin. Its barriers differed from our DFT code's by a mean 0.004 eV (0.6% of their mean size), and by at most 0.03."], "outcome": "On the lowest proposed path DFT couldn't converge this step's saddle, so the barrier is only an estimate, which may be too high or too low. The top is no stationary point: DFT relaxed it with its reacting coordinates held where PET-MAD's path was highest, and with springs on any other bond within the adsorbate that was about to part. ", "in_rev-vdW-DF2": {"apart": {"NH3*": "N to 1 Hf", "Br*": "Br to 1 Hf", "NH2*": "N to 2 Hf"}, "at_the_top": {"bonds_to_the_slab_Å": {"N1–Hf(s)": [2.44, 2.48]}, "own_bonds_Å": {"N1–H2": 1.03, "N1–H3": 1.03, "H4–Br5": 1.5}, "bader_charge_e": -0.75, "bader_charges_e": {"N1": -1.22, "H2": 0.31, "H3": 0.31, "H4": 0.2, "Br5": -0.35}, "work_function_eV": {"clean": 2.87, "with_it": 3.1}, "d_band_centre_of_the_bonded_atoms_when_clean_eV": 1.44, "largest_move_of_a_slab_atom_Å": 0.16, "wavenumbers_cm-1": "51i 13 23 120 187 295 438 548 575 828 884 1483 1696 3299 3398", "structure_Å": "N1 0.00 0.00 1.91; H2 -0.84 -0.10 2.50; H3 0.73 0.43 2.50; H4 0.53 -1.58 2.56; Br5 0.98 -2.89 3.14; Hf(s) -0.50 1.50 -0.01; Hf(s) 0.47 -1.41 -0.02"}}, "notes": ["HBr* has no energy, as it relaxed to Br* + H*."], "doubts": ["Some of these results are doubtful; see the notes after them."], "notes_on_the_results": {"doubts": ["No minimum was found for HBr on this face, so the barrier leaves out the products. With HBr as a gas they lie 2.51 eV above the reactants in rev-vdW-DF2, and 0.40 eV above this top, so freeing it takes at least that much more."]}, "run_times": ["a search for a fragment's poses with the learned potential PET-MAD (84 atoms): 91 s on 16 vCPUs (AMD EPYC).", "a search for a step's saddles with the learned potential PET-MAD (85 atoms): 2,527 s on 16 vCPUs (Intel Xeon).", "rev-vdW-DF2 search for a saddle and its ends in our DFT code, with the learned potential PET-MAD choosing the steps, 2 runs (85 atoms): 797 to 3,103 s each on 16 vCPUs (AMD EPYC, Intel Xeon).", "rev-vdW-DF2 relaxation of a slab in our DFT code (80 atoms): 41 s on 16 vCPUs (AMD EPYC).", "rev-vdW-DF2 single point on a slab in our DFT code, with a search for lower electronic states, 3 runs (80 to 85 atoms): 50 to 1,167 s each on 16 vCPUs (AMD EPYC, Intel Xeon).", "r²SCAN+rVV10 single point on a slab in our DFT code, with a search for lower electronic states, 2 runs (80 to 85 atoms): 185 to 385 s each on 16 vCPUs (AMD EPYC, Intel Xeon).", "optB88-vdW single point on a slab in our DFT code, with a search for lower electronic states, 2 runs (80 to 85 atoms): 68 to 102 s each on 16 vCPUs (AMD EPYC).", "RPBE single point on a slab in our DFT code, with a search for lower electronic states, 2 runs (80 to 85 atoms): 60 to 61 s each on 16 vCPUs (AMD EPYC).", "searches for saddles and their ends with a learned potential, and not DFT (85 atoms): 41 s on one shared H100.", "rev-vdW-DF2 force constants of an adsorbate by finite differences in our DFT code (85 atoms): 639 s on 16 vCPUs (AMD EPYC)."]}